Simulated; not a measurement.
{"formula": "CuCrSe2", "space_group": "R3m", "property": "spontaneous polarisation and its reversal", "method": {"name": "r²SCAN, by the Berry phase along a path from a relaxed non-polar structure, at 0 K", "program": "The DFT code, with our own scripts for that structure, the path, the branch and the barrier", "known_error": "In our tests on 22 ferroelectric phases, the polarisation at 0 K was typically 28% from the one measured at finite temperature and usually too high, by half or more in all five with barriers under 5 meV per atom. At worst it was 6.6 times the measured one in SrBi₂Ta₂O₉ and 3.5 times in Sn₂P₂S₆, or 1.9 and 2.3 times other published values, which we took up only after seeing those misses. No measurement tests the barrier or the field."}, "notes": ["The polarisation by this route is the change from the reference, a non-polar structure halfway to the reversed crystal, on the one branch that the Berry phase follows over 10 points of a path from there to the crystal, which are interpolated and not relaxed. It is the charge that this route carries, and one that moves other atoms, or turns whole molecules, can give another size or the opposite sign.", "The reference was relaxed with its symmetry held, and is given with its own axes, origin and order of sites.", "The ideal field comes from the path's steepest slope of the energy against the polarisation, with the whole crystal turning over at once. Real crystals switch at far lower fields, by moving the walls between domains, if they don't break down first.", "The remaining notes are on the crystal's structure and ground state.", "r²SCAN can choose the wrong magnetic order, or give one to a crystal that really has none."], "caution": "Some of these results are doubtful; see the notes after them.", "values": {"spontaneous_polarisation_μC_per_cm2": null, "switching_barrier_upper_bound_meV_per_atom": 211, "polar_well_depth_upper_bound_meV_per_atom": 67.9, "ideal_switching_field_upper_bound_MV_per_cm": 286, "polarisation_by_this_route_μC_per_cm2": 21.1, "its_components_along_the_axes_μC_per_cm2": {"c": 21.1}, "quanta_between_branches_μC_per_cm2": {"c": 400}, "shifts_along_the_polarisation_Å": {"Cu": 0.55, "Cr": 0.11, "Se1": -0.22, "Se2": 0.22}, "reference_band_gap_eV": 0.74, "reference_energy_above_the_crystal_meV_per_atom": 67.9, "reference_structure": {"space_group": "R-3m", "cell": {"a": 3.729, "c": 21.531}, "sites": [["Cu", "3a", 0, 0, 0], ["Cr", "3b", 0, 0, 0.5], ["Se", "6c", 0, 0, 0.1044]]}}, "structure": {"cell": {"a": 3.725, "c": 19.065}, "sites": [["Cu", "3a", 0, 0, 0], ["Cr", "3a", 0, 0, 0.1433], ["Se", "3a", 0, 0, 0.397], ["Se", "3a", 0, 0, 0.8783]], "relaxed_in": "r²SCAN", "starting_structure": "a measured one from the Crystallography Open Database"}, "ground_state": {"method": "r²SCAN", "program": "dft", "energy_above_hull_meV_per_atom": 37, "magnetic_order": "antiferromagnetic"}, "notes_on_the_results": {"notes": ["The polarisation is given as this route's and not as the crystal's, since the route carries so little charge for its barrier that a field is unlikely to drive it.", "The shifts of the crystal's sites run from the reference to the crystal, and are measured from the mean of the Se atoms. The largest shift in any direction is 1.21 Å, of Cu.", "The path has a hump, 48% of the way from the crystal to the reference. It may be far smaller or absent on a better path, and another route could be easier. Without the hump, the barrier would be the reference's own height.", "The path has a gap at every point that was calculated.", "The remaining notes are on the crystal's structure and ground state.", "Learned potentials relaxed some other structures of this formula and put them higher, and DFT didn't calculate them, so one may still be lower.", "Without a U, the gap in r²SCAN of a compound with moments on an open d shell can be several times too narrow."]}, "run_times": {"this_property": ["r²SCAN relaxation, 3 runs (8 atoms, spin-polarised): from 26 s (128 k-points, 6 steps) to 83 s (128 k-points, 18 steps) on 16 vCPUs (AMD EPYC), summing to 2.6 min.", "r²SCAN single point with band energies, 3 runs (8 atoms, 240 k-points, spin-polarised): from 15 s (bands at 26 k-points) to 32 s (bands at 220 k-points) on 16 vCPUs, summing to 73 s.", "r²SCAN single point with Berry-phase polarisation, 11 runs (8 atoms, 7×7×7 k-mesh, spin-polarised): 32 s to 1.7 min each on 16 vCPUs, summing to 13 min.", "r²SCAN single point with Berry-phase polarisation (8 atoms, 7×7×7 k-mesh, spin-polarised): 85 s on 4 vCPUs (AMD EPYC).", "Together these used 4.6 vCPU-hours."]}}